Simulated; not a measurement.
{"formula": "Nb3Te2Se4", "space_group": "P3m1", "property": "altermagnetism and spin splitting", "method": {"name": "r²SCAN+rVV10", "program": "dft", "known_error": "Its classing of a given order agreed with a second analysis for all 137 antiferromagnets in our tests, so it is as sure as the calculated order and structure."}, "notes": ["The values leave out spin–orbit coupling.", "The remaining notes are on the crystal's structure and ground state.", "r²SCAN+rVV10 can give a metal moments that are too large, or that the real one lacks, and can choose the wrong order."], "caution": "The crystal's structure or ground state is in some doubt; see the notes after the results.", "structure": {"cell": {"a": 3.537, "c": 20.664}, "sites": [["Nb", "1a", 0, 0, 0], ["Nb", "1a", 0, 0, 0.3591], ["Nb", "1b", "1/3", "2/3", 0.6706], ["Te", "1b", "1/3", "2/3", 0.0915], ["Te", "1b", "1/3", "2/3", 0.9087], ["Se", "1a", 0, 0, 0.591], ["Se", "1a", 0, 0, 0.7504], ["Se", "1b", "1/3", "2/3", 0.2792], ["Se", "1b", "1/3", "2/3", 0.4388]], "relaxed_in": "r²SCAN+rVV10", "starting_structure": "a calculated one from the Alexandria database"}, "values": {"is_altermagnet": false, "largest_spin_moment_within_a_sphere_μB": 0.55}, "ground_state": {"method": "r²SCAN+rVV10", "program": "dft", "energy_above_hull_meV_per_atom": 47, "magnetic_order": "antiferromagnetic", "kind_of_order_is_decided_in_this_method": false}, "notes_on_the_results": {"notes": ["In the calculated order, spins are parallel out to 7.11 Å, and opposed in all of the Nb1–Nb2 pairs at 7.42 Å and in none of the Nb2–Nb3 pairs at 7.62 Å. An element's sites are numbered as they come in the structure. The real crystal's pattern can be another.", "It isn't an altermagnet, since a translation takes one spin's atoms to the other's, which makes the two spins' bands the same at every k-point. None of the orders that were searched is one.", "The remaining notes are on the crystal's structure and ground state.", "The magnetic order is undecided, since the lowest states are too close to rank with confidence."]}}